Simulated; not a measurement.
{"material": "Ru(0001) on In₂O₃(01−12) (corundum structure)", "family": "metal films on oxides and halides", "design": {"metal": "Ru(0001)", "substrate": "rh-In2O3(01-12)"}, "interface": "Ru(0001) on In₂O₃(01−12) (corundum structure)", "metal_structure": "hcp", "model": "A clean film on a clean face, at 0 K. It is strained to a common cell with at least six of its atoms to a layer, and never to a smaller one or a multiple of that, even where the two lattices match, so it usually meets the face at many different sites. The work of adhesion is the work to part them, or twice the metal's surface energy if that is less. The contact angle follows from it by the Young–Dupré equation.", "method": "r²SCAN+rVV10 with PAW at 450 eV, in the DFT code. The learned potential PET-MAD searched for the face's reconstruction and the film's placing, and DFT relaxed the lowest that it found, with the ceramic's lower half held and the film's outer layers rigid. There is no dipole correction. Each material's crystal and surface energy, and an insulator's band edges, were calculated once beforehand, and aren't among this design's timed runs.", "check_against_measurements": {"summary": "The work of adhesion was compared with published wetting, mostly read at second hand (Harding 1970, Ogino 1973, Li 1992, Gladkikh 2015, and others). Nearly all is of liquid drops, whose works were divided by 0.78, the median ratio of the liquids' measured tensions to the calculated surface energies. On 46 pairs, changes were 0.73 J/m² off, against 0.84 for predicting none, but changes of substrate alone were no better than predicting none, and Fe, Co and Ni on silica came out about 1 J/m² too low. So the least change is supported only for a change of metal. A single contact angle, fitted to all pairs, does better, at 0.60. Pairs that reacted in the laboratory were left out, though some are allowed here, such as Ti on MgO. The angle was not scored, and the height and the barrier are unchecked. Three pairs that were found later, on Y₂O₃ and BaTiO₃, were missed by 0.4 to 0.6 J/m², and leave those figures nearly as they are. Only 16 of the listed crystals were compared, so the rest are unchecked, as are films of Sb, Bi and compounds.", "properties": {"work of adhesion": {"bar": "missed, with an error in a change of 0.73 J/m² where at most 0.45 was allowed, and 73% of signs right where 80% were needed", "least_change_taken_as_resolved": "0.8 J/m²"}}, "failed": {"a work of adhesion's change between two substrates": "an error in a change of 0.68 J/m², against a bar of 0.45 and 0.60 for predicting no change"}}, "warnings": ["A barrier below about 1 eV may be no barrier at all, since r²SCAN's Fermi level stops near its own conduction edge, which lies up to 0.8 eV below HSE06's."], "caution": "Some of these results are doubtful; see the notes after them.", "work_of_adhesion_J_per_m2": 2.29, "work_to_part_J_per_m2": 2.29, "work_to_part_before_sides_relax_J_per_m2": 2.88, "work_to_part_by_PET_MAD_J_per_m2": 1.66, "given_back_as_sides_relax_J_per_m2": {"film": 0.09, "ceramic": 0.5}, "contact_angle_degrees": 107, "metal_surface_energy_J_per_m2": 3.24, "ceramic_surface_energy_mean_of_both_faces_J_per_m2": 1.52, "first_layer_above_highest_ceramic_atom_angstrom": 1.92, "first_layer_to_nearest_ceramic_atom": {"Ru–O": {"least_angstrom": 2.08, "mean_angstrom": 2.74, "film_atoms": 10, "film_atoms_near_the_least": 5, "near_means_within_angstrom": 0.35}, "Ru–In": {"least_angstrom": 2.63, "mean_angstrom": 2.96, "film_atoms": 10, "film_atoms_near_the_least": 6, "near_means_within_angstrom": 0.35}}, "in_the_top_angstrom_of_a_cell_of_the_bare_face": "2 O and 2 In", "area_angstrom2": 63.5, "film_principal_strains": [0.0673, -0.0541], "angle_as_laid_between_film_shortest_in_plane_bond_and_face_shortest_repeat_degrees": 0.0, "k_mesh": [5, 2, 1], "electron_barrier_with_HSE06_edges_eV": -0.03, "ceramic_HSE06_gap_on_its_mesh_eV": 2.8, "barrier_range_over_the_middle_atoms_eV": 0.32, "barrier_definition": "The bulk's HSE06 conduction edge, lined up on the electrostatic potential at the slab's middle atoms, less the slab's r²SCAN+rVV10 Fermi level. The range is the span of those atoms' line-ups. That span is between single sites of a thin, relaxed slab, and isn't the mean's error. In 173 test designs the innermost atoms alone moved the mean by at most about 0.25 eV.", "bulk_HSE06_and_r2SCAN_edges_seconds_on_16_CPUs": 55, "structure_relaxed_by_PET_MAD": {"cell_angstrom": [[5.497, 0.0, 0.0], [0.0, 11.556, 0.0], [0.0, 0.0, 29.803]], "elements": ["O", "O", "O", "O", "In", "In", "In", "In", "O", "O", "O", "O", "In", "In", "In", "In", "O", "O", "O", "O", "O", "O", "O", "O", "In", "In", "In", "In", "O", "O", "O", "O", "In", "In", "In", "In", "O", "O", "O", "O", "O", "O", "O", "O", "In", "In", "In", "In", "O", "O", "O", "O", "In", "In", "In", "In", "O", "O", "O", "O", "Ru", "Ru", "Ru", "Ru", "Ru", "Ru", "Ru", "Ru", "Ru", "Ru", "Ru", "Ru", "Ru", "Ru", "Ru", "Ru", "Ru", "Ru", "Ru", "Ru", "Ru", "Ru", "Ru", "Ru", "Ru", "Ru", "Ru", "Ru", "Ru", "Ru", "Ru", "Ru", "Ru", "Ru", "Ru", "Ru", "Ru", "Ru", "Ru", "Ru"], "positions_angstrom": [[1.928, 4.714, 5.5], [1.928, 10.492, 5.5], [0.818, 1.825, 5.5], [0.818, 7.603, 5.5], [2.625, 0.891, 5.866], [2.625, 6.669, 5.866], [0.12, 3.78, 5.866], [0.12, 9.558, 5.866], [4.381, 5.388, 6.536], [4.381, 11.166, 6.536], [3.861, 2.499, 6.536], [3.861, 8.277, 6.536], [2.764, 4.092, 7.462], [2.764, 9.87, 7.462], [5.479, 1.202, 7.462], [5.479, 6.981, 7.462], [1.924, 0.398, 7.88], [1.924, 6.176, 7.88], [0.821, 3.287, 7.88], [0.821, 9.066, 7.88], [4.673, 1.434, 9.427], [4.673, 7.212, 9.427], [3.571, 4.324, 9.427], [3.571, 10.102, 9.427], [0.0, 3.504, 9.801], [0.0, 9.282, 9.801], [2.747, 0.615, 9.801], [2.747, 6.393, 9.801], [1.629, 2.204, 10.639], [1.629, 7.982, 10.639], [1.12, 5.093, 10.639], [1.12, 10.871, 10.639], [5.493, 0.905, 11.463], [5.495, 6.678, 11.471], [2.746, 3.789, 11.484], [2.754, 9.568, 11.458], [4.678, 2.973, 11.833], [4.68, 8.73, 11.812], [3.568, 0.077, 11.808], [3.567, 5.839, 11.83], [1.948, 4.031, 13.528], [1.951, 9.802, 13.432], [0.794, 1.14, 13.448], [0.806, 6.902, 13.482], [2.725, 0.336, 13.726], [2.738, 6.086, 13.759], [5.504, 3.209, 13.774], [5.514, 9.016, 13.728], [4.369, 4.798, 14.633], [4.352, 10.582, 14.542], [3.872, 1.904, 14.581], [3.859, 7.687, 14.55], [2.812, 3.479, 15.558], [2.786, 9.303, 15.462], [-0.053, 0.6, 15.461], [-0.054, 6.459, 15.473], [1.944, 5.649, 16.018], [1.922, 11.329, 15.779], [0.826, 2.629, 15.864], [0.78, 8.557, 15.805], [9.556, 4.369, 17.949], [6.703, 4.475, 17.906], [5.195, 6.657, 18.096], [8.003, 6.627, 17.886], [6.261, 8.926, 17.864], [4.649, 11.257, 17.96], [9.076, 8.977, 18.017], [7.42, 11.308, 17.843], [5.866, 13.635, 17.898], [8.652, 13.52, 18.005], [5.451, 3.606, 20.0], [8.181, 3.616, 19.998], [6.673, 5.869, 20.029], [9.323, 5.914, 20.059], [7.683, 8.215, 20.002], [6.083, 10.515, 19.97], [4.963, 8.245, 20.076], [8.737, 10.565, 20.03], [7.2, 12.804, 19.991], [4.523, 12.783, 20.009], [9.58, 4.366, 22.175], [6.831, 4.366, 22.175], [5.182, 6.678, 22.175], [7.931, 6.678, 22.175], [6.282, 8.989, 22.175], [4.632, 11.3, 22.175], [9.03, 8.989, 22.175], [7.381, 11.3, 22.175], [5.732, 13.611, 22.175], [8.481, 13.611, 22.175], [5.549, 3.596, 24.303], [8.297, 3.596, 24.303], [6.648, 5.907, 24.303], [9.397, 5.907, 24.303], [7.748, 8.218, 24.303], [6.098, 10.53, 24.303], [4.999, 8.218, 24.303], [8.847, 10.53, 24.303], [7.198, 12.841, 24.303], [4.449, 12.841, 24.303]]}, "structure_relaxed_by_DFT": {"cell_angstrom": [[5.497, 0.0, 0.0], [0.0, 11.556, 0.0], [0.0, 0.0, 29.803]], "elements": ["O", "O", "O", "O", "In", "In", "In", "In", "O", "O", "O", "O", "In", "In", "In", "In", "O", "O", "O", "O", "O", "O", "O", "O", "In", "In", "In", "In", "O", "O", "O", "O", "In", "In", "In", "In", "O", "O", "O", "O", "O", "O", "O", "O", "In", "In", "In", "In", "O", "O", "O", "O", "In", "In", "In", "In", "O", "O", "O", "O", "Ru", "Ru", "Ru", "Ru", "Ru", "Ru", "Ru", "Ru", "Ru", "Ru", "Ru", "Ru", "Ru", "Ru", "Ru", "Ru", "Ru", "Ru", "Ru", "Ru", "Ru", "Ru", "Ru", "Ru", "Ru", "Ru", "Ru", "Ru", "Ru", "Ru", "Ru", "Ru", "Ru", "Ru", "Ru", "Ru", "Ru", "Ru", "Ru", "Ru"], "positions_angstrom": [[1.928, 4.714, 5.5], [1.928, 10.492, 5.5], [0.818, 1.825, 5.5], [0.818, 7.603, 5.5], [2.625, 0.891, 5.866], [2.625, 6.669, 5.866], [0.12, 3.78, 5.866], [0.12, 9.558, 5.866], [4.381, 5.388, 6.536], [4.381, 11.166, 6.536], [3.861, 2.499, 6.536], [3.861, 8.277, 6.536], [2.764, 4.092, 7.462], [2.764, 9.87, 7.462], [5.479, 1.202, 7.462], [5.479, 6.981, 7.462], [1.924, 0.398, 7.88], [1.924, 6.176, 7.88], [0.821, 3.287, 7.88], [0.821, 9.066, 7.88], [4.673, 1.434, 9.427], [4.673, 7.212, 9.427], [3.571, 4.324, 9.427], [3.571, 10.102, 9.427], [0.0, 3.504, 9.801], [0.0, 9.282, 9.801], [2.747, 0.615, 9.801], [2.747, 6.393, 9.801], [1.629, 2.204, 10.639], [1.629, 7.982, 10.639], [1.12, 5.093, 10.639], [1.12, 10.871, 10.639], [5.495, 0.905, 11.473], [5.494, 6.68, 11.48], [2.746, 3.792, 11.492], [2.756, 9.569, 11.467], [4.678, 2.978, 11.815], [4.685, 8.739, 11.797], [3.569, 0.086, 11.792], [3.566, 5.847, 11.811], [1.942, 4.045, 13.507], [1.942, 9.826, 13.412], [0.807, 1.166, 13.437], [0.817, 6.912, 13.458], [2.73, 0.348, 13.723], [2.74, 6.101, 13.752], [5.508, 3.22, 13.763], [5.52, 9.023, 13.726], [4.369, 4.812, 14.577], [4.362, 10.61, 14.497], [3.878, 1.925, 14.55], [3.866, 7.708, 14.499], [2.827, 3.504, 15.527], [2.804, 9.317, 15.444], [-0.053, 0.607, 15.451], [-0.06, 6.464, 15.454], [1.955, 5.658, 16.002], [1.928, 11.366, 15.761], [0.825, 2.684, 15.872], [0.799, 8.571, 15.777], [9.549, 4.374, 17.941], [6.713, 4.472, 17.888], [5.18, 6.654, 18.064], [8.006, 6.623, 17.873], [6.263, 8.93, 17.848], [4.64, 11.274, 17.951], [9.05, 8.978, 17.997], [7.402, 11.298, 17.842], [5.837, 13.648, 17.868], [8.632, 13.512, 17.957], [5.462, 3.6, 19.966], [8.212, 3.592, 19.962], [6.636, 5.887, 20.0], [9.344, 5.902, 20.016], [7.681, 8.217, 19.976], [6.06, 10.52, 19.952], [4.936, 8.24, 20.031], [8.767, 10.542, 19.996], [7.178, 12.816, 19.962], [4.47, 12.803, 19.976], [9.568, 4.359, 22.1], [6.82, 4.359, 22.1], [5.171, 6.67, 22.1], [7.919, 6.67, 22.1], [6.27, 8.982, 22.1], [4.621, 11.293, 22.1], [9.019, 8.982, 22.1], [7.37, 11.293, 22.1], [5.72, 13.604, 22.1], [8.469, 13.604, 22.1], [5.537, 3.589, 24.228], [8.286, 3.589, 24.228], [6.636, 5.9, 24.228], [9.385, 5.9, 24.228], [7.736, 8.211, 24.228], [6.087, 10.522, 24.228], [4.987, 8.211, 24.228], [8.836, 10.522, 24.228], [7.186, 12.834, 24.228], [4.438, 12.834, 24.228]]}, "notes_on_the_results": {"known_limit": "The size of a negative barrier is unsure. Such a value says only that this method finds no barrier, with r²SCAN+rVV10's Fermi level above even HSE06's bulk conduction edge. Electrons can then enter the ceramic and bend its bands over 1 to 3 nm, so the value depends on the depth at which it's read, which here is the middle of a thin slab. On TiO₂ and titanates, and less so on NaTaO₃ and WO₃, a negative value may come more from the line-up than from bending, as it depends on which atoms place the edge. Which atoms place the edge correctly wasn't established.", "warnings": ["The ceramic's top, from which the height is taken, is at its highest O, and 0.23 Å above the bare face's. Of the atoms in its outer 1 Å, 1 of 4 O has risen by 0.23 Å and 1 of 4 In has risen by 0.12 Å. The rest have kept their heights within 0.1 Å."]}, "run_times": ["search of a film's placings with PET-MAD (100 atoms): 107 s on 16 vCPUs (AMD EPYC).", "r²SCAN+rVV10 relaxation of a slab, 5 runs (40 to 100 atoms): 25 to 279 s each on 16 vCPUs (AMD EPYC).", "r²SCAN+rVV10 levels of a slab (100 atoms): 174 s on 16 vCPUs (AMD EPYC)."]}